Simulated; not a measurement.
{"title": "On α-AlF₃(01-12) at its sixfold site, Hacac hands one acac to one Al atom, and leaves with one of the surface's halogen atoms", "sort": "barrier of a ligand exchange", "process": "A model of a step in thermal atomic layer etching. Materials and reagents are varied systematically, so this pair needn't be a known or workable etch.", "equation": "F* + Hacac → acac* + HF", "notation": "A star marks what is bound to the surface. Each gas is the one written molecule, though some would condense or form dimers, as those of Al and Ga do strongly. acac is acetylacetonate.", "surface": "α-AlF₃(01-12) at its sixfold site. The reacting atom is one of the top Al atoms, chosen for its bonds to F. It starts with 6 F as neighbours, of which 1 F is terminal. Only paths that hand the ligand to that atom were searched.", "series": [{"series": "On fluorides and fluorinated surfaces, Hacac hands one acac to a metal atom, and leaves with one of the surface's halogen atoms", "what_changes": "the surface", "here": "α-AlF₃(01-12) at its sixfold site"}, {"series": "On surfaces of AlF₃, Hacac hands one acac to a metal atom, and leaves with one of the surface's halogen atoms", "what_changes": "the face or the site", "here": "α-AlF₃(01-12) at its sixfold site"}, {"series": "On α-AlF₃(01-12) at its sixfold site, a reagent hands one acac to one Al atom, and leaves with one of the surface's halogen atoms", "what_changes": "the reagent", "here": "Hacac"}, {"series": "On α-AlF₃(01-12) at its sixfold site, HL hands one L to one Al atom, and leaves with one of the surface's halogen atoms", "what_changes": "the ligand L", "here": "acac"}], "method": {"slab": "The slab was cut from the crystal, at r²SCAN+rVV10's lattice, as a stoichiometric and nonpolar one whose ending the learned potential PET-MAD chose. Both its sides were relaxed in r²SCAN+rVV10 before its lowest atoms were held. For this record DFT relaxed all but the 56 held atoms of the slab's 192 (Al₄₈F₁₄₄), in a periodic cell of 13.87 by 13.87 Å at 88° (1.92 nm²) that is 27.5 Å high.", "dft": "Plane-wave PAW DFT, with a cutoff of 570 eV (around which the plane waves fade out), the Γ point alone, Gaussian smearing of 0.02 eV and a dipole correction. Each gas is one molecule in a box, at the same cutoff. Structures were converged on r²SCAN+rVV10's own forces, to 0.03 eV/Å unless a doubt says otherwise, by our optimiser, in which a learned potential only chooses the next point. Each energy is then a single point with a search for lower electronic states, magnetic ones included. The values in HSE06-D3(BJ), rev-vdW-DF2, RPBE and ωB97M-V are such single points on r²SCAN+rVV10's structures, and not those methods' own minima or saddles. RPBE has no dispersion term, so can put a state that dispersion binds, as it does a large adsorbed molecule, far too high.", "search": "Paths were searched with the potential PET-MAD (PET-MAD-S 1.6, learned from r²SCAN without spin), with D3(BJ) added. From 30 choices of reacting atoms it relaxed 224 poses with the bonds half made, tried to climb from 44 of them to saddles, and drove the bonds from 20 other starts, and found 10 paths, repeats included. The choices were of these sorts: H goes to a terminal F of the same Al atom; H goes to a bridging F of the same Al atom; H goes to a bridging F that isn't bonded to that Al atom; H goes to a terminal F that isn't bonded to that Al atom. 2 of the lowest paths were then tried in DFT. The record gives one that runs downhill from the gas if there is one, and otherwise the lowest, preferring those without side reactions. Each saddle has a negative curvature in DFT, and was followed down on both sides. A lower path, or another reaction altogether, may exist. Any barrier between the gas and the path's start wasn't searched for in DFT. Where a path's products lie above its saddle, it was ranked mostly by their energy in the potential. The potential also searched for deeper bound states, from about 30 starts in which the ligand had already passed. By the potential, none was deep enough for its rise to the products to exceed the path's largest.", "zero_point_terms": "They are harmonic, from the vibrations of 12 atoms at and around the reacting bonds, with all the others held. None is given for a value whose free molecule isn't wholly among those atoms.", "warnings": "The optimiser's points go through the program's interface for dynamics, which can warn of a trajectory's energy whenever the search jumps to an unrelated structure. A real change of electronic state at a given structure shows against its single point, and is then listed as a doubt."}, "known_errors": ["This sort missed our check against the temperatures at which chlorosilanes begin to exchange Cl for F on fluoride powders, which tests only an order. Over 14 cases, the path's highest point over the free reagent in r²SCAN+rVV10 put 16 of 22 like pairs (73%) in the measured order, where the mark was 75% and chance gives 50%. No other reagent or sort of surface was tested. Si(CH₃)₄, which doesn't react, lay above SiCl₄ on 5 of the 5 fluorides that have both values, where the mark was 5 of 6. No single step's measured barrier was found.", "A search with twice the effort and another seed led DFT to a highest saddle or a product over 0.1 eV lower in 8 of 28 repeated cases (by up to 1.19 eV), and to another sort of outcome in 3. On bare oxides alone, it found a lower one in 4 of 7. A finer k-mesh changed 14 cases' energies by 0.003 eV on average (0.4% of their mean size), and by at most 0.01.", "Molecules and crystals passed our check of the changes between like cases, against measured or tabulated enthalpies, which include the vibrations that these energies lack. r²SCAN+rVV10's mean errors, with their shares of the enthalpies' mean size, were 0.17 eV (5%) for 19 sublimations of halides, 0.10 eV (9%) for 13 gaseous dimers and adducts, 0.31 eV (33%) for 9 gas reactions that each exchange two to four F for Cl (half of it from InF₃ alone) and 0.33 eV (35%) for 4 reactions that form gaseous acetylacetonates. In the first two groups its values mostly lie above the enthalpies. On r²SCAN+rVV10's structures the four shares were 4, 8, 50 and 52% in HSE06-D3(BJ); 11, 10, 39 and 46% in rev-vdW-DF2; 43, 42, 41 and 53% in RPBE; 4, 5, 35 and 24% in ωB97M-V.", "Energies are electronic ones, extrapolated to no smearing, with no zero-point, thermal or entropy terms and no spin–orbit coupling. They hold for this slab and coverage, and the slab's size wasn't varied for this case."], "doubts": ["Some of these results are doubtful; see the notes after them."], "reacting_bonds": {"site_and_mechanism": "H goes to a terminal F of the same Al atom", "bonds_to_form": ["O194–Al18", "H193–F178"], "bonds_to_break": ["H193–O200"], "bonds_free_to_break_or_stay": ["F178–Al18"]}, "outcome": "One saddle was found on the path.", "values": [{"quantity": "barrier", "definition": "The energy of the saddle less that of the path's start.", "eV": {"r²SCAN+rVV10": 2.15, "HSE06-D3(BJ)": 2.19, "rev-vdW-DF2": 2.1, "RPBE": 2.39, "ωB97M-V": 2.16}, "agreement": "The slab's 4 methods with dispersion span 0.09 eV, or 4% of r²SCAN+rVV10's value.", "zero_point_term_to_add_eV": {"r²SCAN+rVV10": -0.08}}, {"quantity": "saddle's energy from the gas", "definition": "The energy of the saddle less that of the reactants apart. It's negative where the saddle lies below the gas's level.", "eV": {"r²SCAN+rVV10": -0.26, "HSE06-D3(BJ)": -0.03, "rev-vdW-DF2": 0.02, "RPBE": 1.41, "ωB97M-V": -0.22}, "agreement": "The slab's 4 methods with dispersion lie on both sides of zero, and span 0.28 eV, or 108% of r²SCAN+rVV10's value. RPBE, without dispersion, has the opposite sign to r²SCAN+rVV10."}, {"quantity": "reverse barrier", "definition": "The energy of the saddle less that of the path's end.", "eV": {"r²SCAN+rVV10": 2.12, "HSE06-D3(BJ)": 2.12, "rev-vdW-DF2": 1.99, "RPBE": 2.03, "ωB97M-V": 2.05}, "agreement": "The slab's 4 methods with dispersion span 0.13 eV, or 6% of r²SCAN+rVV10's value.", "zero_point_term_to_add_eV": {"r²SCAN+rVV10": -0.01}}, {"quantity": "adsorption energy", "definition": "The energy of the path's start less that of the reactants apart. It's negative where the gas binds, before it reacts. Only places near the reacting sites were searched.", "eV": {"r²SCAN+rVV10": -2.41, "HSE06-D3(BJ)": -2.22, "rev-vdW-DF2": -2.08, "RPBE": -0.99, "ωB97M-V": -2.38}, "agreement": "The slab's 4 methods with dispersion agree on the sign, and span 0.33 eV, or 14% of r²SCAN+rVV10's value. RPBE, without dispersion, has the same sign as r²SCAN+rVV10."}, {"quantity": "reaction energy", "definition": "The energy of the products apart less that of the reactants apart. It's negative where the step releases energy. The surface after was relaxed from this path's end, and may not be in its lowest form.", "eV": {"r²SCAN+rVV10": -0.71, "HSE06-D3(BJ)": -0.7, "rev-vdW-DF2": -0.54, "RPBE": 0.29, "ωB97M-V": -0.77}, "agreement": "The slab's 4 methods with dispersion agree on the sign, and span 0.23 eV, or 32% of r²SCAN+rVV10's value. RPBE, without dispersion, has the opposite sign to r²SCAN+rVV10."}, {"quantity": "reaction energy before anything leaves", "definition": "The energy of the path's end less that of the reactants apart.", "eV": {"r²SCAN+rVV10": -2.38, "HSE06-D3(BJ)": -2.15, "rev-vdW-DF2": -1.97, "RPBE": -0.63, "ωB97M-V": -2.27}, "agreement": "The slab's 4 methods with dispersion agree on the sign, and span 0.41 eV, or 17% of r²SCAN+rVV10's value. RPBE, without dispersion, has the same sign as r²SCAN+rVV10."}, {"quantity": "desorption energy of what leaves", "definition": "The energy of the products apart less that of the path's end. It includes the surface's relaxation afterwards, and no barrier to it was searched for.", "eV": {"r²SCAN+rVV10": 1.67, "HSE06-D3(BJ)": 1.45, "rev-vdW-DF2": 1.44, "RPBE": 0.91, "ωB97M-V": 1.51}, "agreement": "The slab's 4 methods with dispersion agree on the sign, and span 0.23 eV, or 14% of r²SCAN+rVV10's value. RPBE, without dispersion, has the same sign as r²SCAN+rVV10.", "zero_point_term_to_add_eV": {"r²SCAN+rVV10": -0.07}}, {"quantity": "reaction energy once the surface has settled", "definition": "The same equation's energy, with the surface after in the lowest form that a separate search found for the ligand on that atom. It was relaxed by DFT, at a cutoff of 570 eV throughout, and no path to it was calculated. This record's doubts don't cover that form.", "eV": {"r²SCAN+rVV10": -1.25, "rev-vdW-DF2": -1.05, "RPBE": -0.24, "HSE06-D3(BJ)": -1.23, "ωB97M-V": -1.33}, "agreement": "The slab's 4 methods with dispersion agree on the sign, and span 0.28 eV, or 22% of r²SCAN+rVV10's value. RPBE, without dispersion, has the same sign as r²SCAN+rVV10."}], "rate_constants": {"about": "log₁₀ of rates in s⁻¹ over one saddle at one site, by harmonic transition-state theory. Each takes its method's energies, and r²SCAN+rVV10's quantum vibrations of the atoms that the zero-point terms cover, with those under 50 cm⁻¹ raised to that. The spread is that of the methods with dispersion. It isn't the whole error, since tunnelling, other paths, anharmonic motion and the other atoms' entropy are left out. None is given where a barrier is too low for the theory, or from a molecule that the method binds by under 3kT. They haven't been checked against measurements, and aren't rates of growth or etching.", "tables": [{"of": "From the path's start over the saddle. The molecule can desorb instead, so this doesn't rank gases by how readily they react.", "rates": [{"celsius": 150, "log10_per_second": {"r²SCAN+rVV10": -12.1, "HSE06-D3(BJ)": -12.5, "rev-vdW-DF2": -11.5, "RPBE": -14.9, "ωB97M-V": -12.2}, "spread_in_decades": 1.0}, {"celsius": 250, "log10_per_second": {"r²SCAN+rVV10": -7.3, "HSE06-D3(BJ)": -7.7, "rev-vdW-DF2": -6.8, "RPBE": -9.7, "ωB97M-V": -7.4}, "spread_in_decades": 0.9}, {"celsius": 350, "log10_per_second": {"r²SCAN+rVV10": -4.1, "HSE06-D3(BJ)": -4.4, "rev-vdW-DF2": -3.7, "RPBE": -6.1, "ωB97M-V": -4.2}, "spread_in_decades": 0.7}]}, {"of": "Backwards from the path's end over the saddle. The molecule can desorb instead, so this doesn't rank gases by how readily they react.", "rates": [{"celsius": 150, "log10_per_second": {"r²SCAN+rVV10": -12.2, "HSE06-D3(BJ)": -12.3, "rev-vdW-DF2": -10.7, "RPBE": -11.2, "ωB97M-V": -11.4}, "spread_in_decades": 1.6}, {"celsius": 250, "log10_per_second": {"r²SCAN+rVV10": -7.4, "HSE06-D3(BJ)": -7.4, "rev-vdW-DF2": -6.1, "RPBE": -6.5, "ωB97M-V": -6.7}, "spread_in_decades": 1.3}, {"celsius": 350, "log10_per_second": {"r²SCAN+rVV10": -4.1, "HSE06-D3(BJ)": -4.1, "rev-vdW-DF2": -3.0, "RPBE": -3.3, "ωB97M-V": -3.5}, "spread_in_decades": 1.1}]}]}, "notes": ["The potential also found a route to the products apart with no saddle, whose top it puts at -0.2 eV, so the gas may be able to leave without crossing this one."], "states": {"about": "All of these are r²SCAN+rVV10's, unless a key names another method. An atom's number is its place in the cell, and a bonded neighbour is any atom within about 1.3 times the sum of the covalent radii, which at a saddle can be a mere contact. Energies count from the surface before the step, with any arriving gas far away. An imaginary wavenumber is from DFT's curvature along a direction that the optimiser's model gave, so its size is a lower limit. Stiff vibrations are the harmonic ones above 1300 cm⁻¹, of the atoms around the reacting bonds alone. A slab's gap and edges are those of the whole thin slab at its k-points, surface states and underside included, so they aren't the material's own. Where a molecule has no bound empty level, its LUMO is a state of its box. The dipole is the whole cell's, and is positive where its positive end is on top.", "in_order": [{"state": "the surface before the step", "is": "a minimum", "lengths_Å": {"F178–Al18": 1.66}, "bonded_neighbours_Å": {"Al18": "F178 1.66, F65 1.83, F117 1.84, F105 1.85, F104 1.86, F61 1.90", "F178": "Al18 1.66"}, "bader_charges_e": {"Al18": 2.66, "F178": -0.87}, "gap_eV": {"r²SCAN+rVV10": 6.76, "HSE06-D3(BJ)": 8.19}, "band_edges_from_the_vacuum_eV": {"r²SCAN+rVV10": {"highest_filled": -10.18, "lowest_empty": -3.42}, "HSE06-D3(BJ)": {"highest_filled": -11.36, "lowest_empty": -3.17}}, "dipole_e_Å": 0.0}, {"state": "the arriving gas", "is": "a molecule of C₅H₈O₂", "lengths_Å": {"H193–O200": 1.03}, "stiff_vibrations_per_cm": [1336, 1555, 1634, 2609], "bonded_neighbours_Å": {"H193": "O200 1.03", "O194": "C195 1.25", "O200": "H193 1.03, C198 1.31"}, "bader_charges_e": {"H193": 0.64, "O194": -1.2, "O200": -1.2}, "homo_lumo_gap_eV": {"r²SCAN+rVV10": 4.08, "HSE06-D3(BJ)": 4.96}}, {"state": "the path's start", "is": "a minimum", "energy_eV": -2.41, "lengths_Å": {"O194–Al18": 3.5, "H193–F178": 1.72, "H193–O200": 0.99, "F178–Al18": 1.69}, "stiff_vibrations_per_cm": [1393, 1477, 1541, 3375], "bonded_neighbours_Å": {"Al18": "F178 1.69, F104 1.80, F105 1.84, F65 1.84, F117 1.84, F61 1.87", "F178": "Al18 1.69", "H193": "O200 0.99", "O194": "C195 1.28, Al16 1.81", "O200": "H193 0.99, C198 1.31"}, "bader_charges_e": {"Al18": 2.66, "F178": -0.86, "H193": 0.66, "O194": -1.36, "O200": -1.19, "sum over the atoms from the gas": 0.05}, "gap_eV": {"r²SCAN+rVV10": 3.72, "HSE06-D3(BJ)": 4.58}, "dipole_e_Å": 1.27, "other_bonds_since_the_reactants": "Al16–O194 formed"}, {"state": "the saddle", "is": "a saddle", "energy_eV": -0.26, "lengths_Å": {"O194–Al18": 1.97, "H193–F178": 1.0, "H193–O200": 1.44, "F178–Al18": 2.16}, "angles_deg": {"F178–Al18–O194": 73, "O200–H193–F178": 166, "Al18–F178–H193": 101}, "imaginary_wavenumber_per_cm": 116, "stiff_vibrations_per_cm": [1323, 1506, 2503], "bonded_neighbours_Å": {"Al18": "F65 1.73, F105 1.83, F104 1.90, F117 1.92, F61 1.99, F178 2.16, O194 1.97", "F178": "H193 1.00, Al18 2.16", "H193": "F178 1.00", "O194": "C195 1.28, Al18 1.97", "O200": "C198 1.32, Al47 1.88"}, "bader_charges_e": {"Al18": 2.67, "F178": -0.79, "H193": 0.72, "O194": -1.35, "O200": -1.35}, "gap_eV": {"r²SCAN+rVV10": 3.7, "HSE06-D3(BJ)": 4.53}, "dipole_e_Å": 1.39, "other_bonds_since_the_reactants": "Al47–O200 formed"}, {"state": "the path's end", "is": "a minimum", "energy_eV": -2.38, "lengths_Å": {"O194–Al18": 1.78, "H193–F178": 1.08, "H193–O200": 3.66, "F178–Al18": 4.02}, "stiff_vibrations_per_cm": [1330, 1433, 1561, 1741], "bonded_neighbours_Å": {"Al18": "F65 1.76, F117 1.79, F61 1.84, F105 1.85, F104 1.87, O194 1.78", "F178": "H193 1.08, Al29 1.84", "H193": "F178 1.08, F184 1.23", "O194": "C195 1.29, Al18 1.78", "O200": "C198 1.28, Al47 1.80"}, "bader_charges_e": {"Al18": 2.66, "F178": -0.8, "H193": 0.74, "O194": -1.38, "O200": -1.37}, "gap_eV": {"r²SCAN+rVV10": 3.58, "HSE06-D3(BJ)": 4.41}, "dipole_e_Å": 1.36, "other_bonds_since_the_reactants": "Al29–F178, Al47–O200 and F184–H193 formed"}, {"state": "the surface after the step", "is": "a minimum", "lengths_Å": {"O194–Al18": 1.76}, "stiff_vibrations_per_cm": [1440, 1574], "bonded_neighbours_Å": {"Al18": "F65 1.75, F117 1.84, F105 1.84, F61 1.86, F104 1.87, O194 1.76", "O194": "C195 1.29, Al18 1.76", "O200": "C198 1.27, Al47 1.79"}, "bader_charges_e": {"Al18": 2.66, "O194": -1.39, "O200": -1.36}, "gap_eV": {"r²SCAN+rVV10": 3.58, "HSE06-D3(BJ)": 4.41}, "band_edges_from_the_vacuum_eV": {"r²SCAN+rVV10": {"highest_filled": -6.88, "lowest_empty": -3.3}, "HSE06-D3(BJ)": {"highest_filled": -7.37, "lowest_empty": -2.96}}, "dipole_e_Å": 1.13, "other_bonds_since_the_reactants": "Al47–O200 formed"}, {"state": "the leaving gas", "is": "a molecule of HF", "lengths_Å": {"H193–F178": 0.92}, "stiff_vibrations_per_cm": [4093], "bonded_neighbours_Å": {"F178": "H193 0.92", "H193": "F178 0.92"}, "bader_charges_e": {"F178": -0.72, "H193": 0.72}, "homo_lumo_gap_eV": {"r²SCAN+rVV10": 9.74, "HSE06-D3(BJ)": 10.74}}]}, "structures": {"about": "Positions in Å of the reacting groups and the atoms that hold them, with the vacuum along +z. The minima and saddles are r²SCAN+rVV10's. The slab is periodic in its plane, so two bonded atoms may be printed a cell apart.", "the path's start": "Al16 10.99 3.81 14.77; Al18 10.84 0.38 14.86; Al29 10.64 -3.05 14.52; Al47 14.26 0.41 14.51; F61 11.05 -0.07 13.05; F65 12.64 0.05 15.07; F104 11.21 2.06 14.33; F105 9.05 0.62 14.50; F117 10.51 -1.41 15.14; F178 10.66 0.76 16.50; F184 13.85 -2.64 16.49; H193 12.10 1.46 17.14; O194 11.40 3.42 16.50; C195 11.27 3.85 17.69; C196 10.29 4.93 17.99; C197 12.09 3.36 18.72; C198 13.00 2.33 18.58; C199 14.14 2.14 19.51; O200 12.96 1.43 17.63; H201 10.14 5.04 19.06; H202 9.33 4.70 17.51; H203 10.63 5.88 17.58; H204 12.10 3.91 19.65; H205 14.15 1.11 19.89; H206 14.11 2.85 20.33; H207 15.06 2.28 18.94", "the saddle": "Al16 10.88 3.77 14.49; Al18 10.91 0.44 15.01; Al29 10.64 -3.07 14.53; Al47 14.29 0.35 14.78; F61 10.67 -0.05 13.09; F65 12.54 0.04 14.57; F104 10.98 2.07 14.03; F105 9.09 0.62 15.17; F117 10.42 -1.42 15.05; F178 11.57 -0.51 16.83; F184 13.86 -2.75 16.54; H193 12.57 -0.38 16.76; O194 11.34 1.88 16.28; C195 11.86 2.28 17.39; C196 11.20 3.49 17.98; C197 13.02 1.81 18.04; C198 14.01 0.93 17.65; C199 15.25 0.78 18.43; O200 13.90 0.13 16.60; H201 11.30 3.51 19.07; H202 10.15 3.54 17.70; H203 11.72 4.38 17.60; H204 13.24 2.35 18.95; H205 15.38 -0.27 18.69; H206 15.26 1.40 19.32; H207 16.11 1.03 17.80", "the path's end": "Al16 10.89 3.90 14.50; Al18 10.88 0.34 14.92; Al29 10.73 -3.12 14.70; Al47 14.29 0.34 14.76; F61 10.76 0.09 13.10; F65 12.57 -0.05 14.64; F104 11.15 2.15 14.54; F105 9.05 0.64 14.93; F117 10.49 -1.39 15.12; F178 11.39 -3.35 16.41; F184 13.63 -2.82 16.43; H193 12.43 -3.10 16.52; O194 11.23 0.64 16.63; C195 11.74 1.49 17.45; C196 10.87 2.63 17.89; C197 13.01 1.39 18.01; C198 14.13 0.62 17.66; C199 15.24 0.46 18.64; O200 14.32 0.03 16.53; H201 10.84 2.71 18.98; H202 9.85 2.52 17.52; H203 11.31 3.58 17.55; H204 13.18 2.03 18.86; H205 15.38 -0.61 18.83; H206 15.05 0.97 19.58; H207 16.17 0.81 18.19"}, "notes_on_the_results": {"doubts": ["In the path's start, from which the barrier counts, the gas is bonded to Al16 and not to the reacting site. It binds there by 2.41 eV in r²SCAN+rVV10, so much of that value may be its release, and not the reaction's own barrier.", "This path leaves the surface 0.54 eV above its lowest form, so its reaction energy, and any rise to its products, overstate what the exchange has to cost."]}, "run_times": ["search for a molecule's low forms with the learned potential OrbMol-v2, 2 runs (2 to 15 atoms): 16 to 105 s each on 8 vCPUs (AMD EPYC).", "search for the step's paths with the learned potential PET-MAD and D3(BJ) (207 atoms): 12,141 s on 16 vCPUs (AMD EPYC).", "r²SCAN+rVV10 relaxation, with the learned potential PET-MAD choosing the steps, 9 runs (192 to 207 atoms): 77 to 375 s each on 16 vCPUs (AMD EPYC, Intel Xeon).", "r²SCAN+rVV10 single point, with a search for lower electronic states, 12 runs (192 to 207 atoms): 75 to 212 s each on 16 vCPUs (AMD EPYC, Intel Xeon).", "r²SCAN+rVV10 relaxation of a molecule in the DFT code, with the learned potential PET-MAD choosing the steps, 3 runs (2 to 15 atoms): 12 to 29 s each on 8 vCPUs (AMD EPYC).", "r²SCAN+rVV10 single point of a molecule in the DFT code, with a search for lower electronic states, 5 runs (2 to 15 atoms): 14 to 48 s each on 8 vCPUs (AMD EPYC, Intel Xeon).", "r²SCAN+rVV10 search for saddles and their ends in the DFT code, with the learned potential PET-MAD choosing the steps (207 atoms): 1,376 s on 16 vCPUs (AMD EPYC).", "rev-vdW-DF2 single point of a molecule in the DFT code, with a search for lower electronic states, 4 runs (2 to 15 atoms): 14 to 31 s each on 8 vCPUs (AMD EPYC).", "RPBE single point of a molecule in the DFT code, with a search for lower electronic states, 4 runs (2 to 15 atoms): 8 to 18 s each on 8 vCPUs (AMD EPYC).", "HSE06-D3(BJ) single point of a molecule in the DFT code, with a search for lower electronic states, 3 runs (2 to 15 atoms): 13 to 35 s each on 8 vCPUs (AMD EPYC).", "ωB97M-V single point of a molecule in the DFT code, with a search for lower electronic states, 3 runs (2 to 15 atoms): 36 to 111 s each on 8 vCPUs (AMD EPYC).", "rev-vdW-DF2 single point, with a search for lower electronic states, 3 runs (192 to 205 atoms): 48 to 122 s each on 16 vCPUs (AMD EPYC).", "RPBE single point, with a search for lower electronic states, 3 runs (192 to 205 atoms): 39 to 87 s each on 16 vCPUs (AMD EPYC).", "HSE06-D3(BJ) single point, with a search for lower electronic states (192 atoms): 21 s on one H100.", "ωB97M-V single point, with a search for lower electronic states, 3 runs (192 to 205 atoms): 36 to 54 s each on one H200.", "rev-vdW-DF2 single points on 4 structures in the DFT code, with a search for lower electronic states (207 atoms): 442 s on 16 vCPUs (Intel Xeon).", "RPBE single points on 4 structures in the DFT code, with a search for lower electronic states (207 atoms): 268 s on 16 vCPUs (AMD EPYC).", "HSE06-D3(BJ) single points on 4 structures in the DFT code, with a search for lower electronic states (207 atoms): 70 s on one H200.", "ωB97M-V single points on 4 structures in the DFT code, with a search for lower electronic states (207 atoms): 186 s on one H200.", "r²SCAN+rVV10 force constants by finite differences in the DFT code, 5 runs (192 to 207 atoms): 500 to 1,532 s each on 16 vCPUs (AMD EPYC, Intel Xeon).", "r²SCAN+rVV10 force constants by finite differences in the DFT code, 2 runs (2 to 15 atoms): 41 to 205 s each on 8 vCPUs (AMD EPYC).", "search for bound states with the learned potential PET-MAD and D3(BJ) (207 atoms): 476 s on 16 vCPUs (AMD EPYC).", "HSE06-D3(BJ) single point, with a search for lower electronic states, 2 runs (192 to 205 atoms): 16 to 23 s each on one H200.", "search for low forms with the learned potential PET-MAD and D3(BJ) (205 atoms): 3,893 s on 16 vCPUs (AMD EPYC).", "r²SCAN+rVV10 relaxation of a molecule in the DFT code, with the learned potential OrbMol-v2 choosing the steps, 2 runs (2 to 15 atoms): 12 to 28 s each on 16 vCPUs (AMD EPYC).", "HSE06-D3(BJ) single point of a molecule in the DFT code, with a search for lower electronic states (15 atoms): 13 s on one H200.", "ωB97M-V single point of a molecule in the DFT code, with a search for lower electronic states (15 atoms): 21 s on one H200."]}